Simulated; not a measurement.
{"formula": "Sr2CaAg6", "space_group": "P6/mmm", "property": "orbital make-up of the electronic states", "method": {"name": "r²SCAN, with Löwdin's projections of the states", "program": "our DFT code", "known_error": "In our tests on 61 crystals, our DFT code and VASP agreed within 0.05 eV on a centre and 1 point on a share nine times in ten, but another choice of orbitals often changes a share by 10 to 60% of itself, and typically moves a centre by 0.1 eV, or by 0.3 for an early metal's d and 0.7 for a metal's p."}, "notes": ["Our DFT code projects the states on free atoms' orbitals, made orthogonal by Löwdin's method, and our own script averages over energy, so counts and shares are approximate.", "A shell's centre is the mean energy of the middle 80% of its filled states, over all its element's atoms, and its marks are the means around their 10% and 90% points. Its count includes its share of the bonds, so a formally empty shell has one too.", "Energies are from the Fermi level, and states are counted down to −12 eV. A shell may have gaps between its marks, so its centre is a mean and needn't be a level. Weight in a distant band can pull a mark far out, and the centre too.", "Densities of states are of both spins, and are converged to about 5%, except beside narrow peaks and in dips. Those at the Fermi level are averaged over about 0.1 eV, so beside a steep edge they take in its tail.", "The empty d shells of Sr and Ca are projected on for the shares, and not for the counts.", "The d shells of Sr and Ca are wide enough to take in part of the neighbours' states, so their weight at the Fermi level can be too high."], "caution": "Some of these results are doubtful; see the notes after them.", "structure": {"cell": {"a": 8.251, "c": 3.886}, "sites": [["Sr", "2c", "1/3", "2/3", 0], ["Ca", "1a", 0, 0, 0], ["Ag", "6k", 0.331, 0, 0.5]], "relaxed_in": "r²SCAN", "starting_structure": "a calculated one from the Alexandria database"}, "values": {"filled_shells": {"Ag 4d": {"electrons_per_atom": 9.9, "centre_eV": -4.92, "lower_mark_eV": -5.7, "upper_mark_eV": -4.0}}, "states_at_the_fermi_level_per_eV_per_atom": 0.37, "mean_states_per_eV_per_atom_in_ranges_from_the_fermi_level": {"−1.5 to 0 eV": 0.3, "−0.3 to 0 eV": 0.32, "0 to 0.3 eV": 0.36, "0 to 1.5 eV": 0.59}, "shares_at_the_fermi_level_percent": {"Sr 4d": 28, "Ca 3d": 10, "Ag 4d": 5, "the rest": 57}, "states_at_the_fermi_level_per_eV_per_atom_of_its_element": {"Sr 4d": 0.45, "Ca 3d": 0.34, "Ag 4d": 0.026}}, "ground_state": {"method": "r²SCAN", "program": "our DFT code", "energy_above_hull_meV_per_atom": 30, "magnetic_order": "none"}, "notes_on_the_results": {"notes": ["Within 1.5 eV of the Fermi level the density of states, per eV and atom and averaged over about 0.1 eV, is highest (0.78) at +1.35 eV. Within 1.5 eV of the Fermi level it is lowest (0.25) at the lower end of that range.", "The rest of the states lies in shells that aren't named, such as most elements' outer s, or in no orbital, as between the atoms. At the Fermi level it is so large that the named shells are a poor description. Most metals' empty p shells aren't projected on, so their neighbours' counts and shares take in part of that weight."]}, "run_times": {"this_property": ["Our DFT code, r²SCAN single point with density of states, 2 runs (9 atoms, 225 k-points, 1,377-point k-mesh for the density of states): 14 to 18 s each on 16 vCPUs (AMD EPYC).", "Of these, the runs added for the analysis of the shells (methods run: r²SCAN) used 3.7 vCPU-minutes.", "Of these, the runs added for the analysis of the Fermi level (methods run: r²SCAN) used 4.8 vCPU-minutes.", "A calculation may also rest on runs that weren't added for it."]}}